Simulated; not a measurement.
{"formula": "CrPO4", "space_group": "Imma", "property": "vacancy", "of": {"defect": "Cr vacancy", "site": ["Cr", "8g", 0.25, 0.1343, 0.25], "charge": 0}, "method": {"name": "r²SCAN+U (U = 1 eV on Cr) supercell, relaxed in a fixed cell", "program": "dft", "known_error": ""}, "notes": ["It is in an antiferromagnetic supercell of 144 atoms that repeats every 12.2 Å.", "With a U, the energy of elemental Cr has a shift that is fitted to measured formation enthalpies.", "In the compound the chemical potential of Cr is at most its element's, and wherever it is lower, the vacancy costs less by as much.", "Only the neutral defect was calculated, though in a crystal with a gap a charged one may cost less.", "An element's sites are numbered in the order in which the structure lists them.", "The remaining notes are on the crystal's structure and ground state.", "In our tests on oxides, the gap in r²SCAN with a U missed measured ones by 0.5 eV on average, and was about as often too wide as too narrow.", "r²SCAN+U can choose the wrong magnetic order, or give one to a crystal that really has none."], "values": {"formation_energy_with_its_atom_put_in_its_element_eV": 9.23, "element_as": "Cr's fitted energy", "change_of_net_moment_muB": 4.0}, "structure": {"cell": {"a": 10.451, "b": 12.935, "c": 6.316}, "sites": [["Cr", "4a", 0, 0, 0], ["Cr", "8g", 0.25, 0.1343, 0.25], ["P", "4e", 0, 0.25, 0.0823], ["P", "8g", 0.25, 0.5732, 0.25], ["O", "8h", 0, 0.1506, 0.9563], ["O", "8i", 0.1223, 0.25, 0.2271], ["O", "16j", 0.1389, 0.0096, 0.2151], ["O", "16j", 0.224, 0.1362, 0.5557]], "relaxed_in": "r²SCAN+U (U = 1 eV on Cr)", "starting_structure": "a measured one from the Crystallography Open Database"}, "ground_state": {"method": "r²SCAN+U", "program": "dft", "energy_above_hull_meV_per_atom": 0, "magnetic_order": "antiferromagnetic"}, "notes_on_the_results": {"notes": ["Of the sites that DFT relaxed, the cheapest is Cr2.", "Relaxing moves the nearest atoms: 6 O by 0.09 to 0.27 Å outwards.", "The crystal's gap in r²SCAN+U is 2.91 eV, and the vacancy leaves 1.0 empty states in it, about 0.6 eV above the valence band, and 2.0 empty states in it, about 2.5 eV above the valence band, and 2.0 empty states about 0.2 eV above the valence band.", "If Cr's charge in the crystal is +3, as was assumed, its vacancy leaves three holes. A U can hold them on single atoms, so relaxations were started with them on chosen atoms, and with none chosen. In the lowest, they go partly to 1 Cr at 3.0 Å from the empty site. The moment within that atom's sphere is 1.8 μB, against 2.4 in the crystal. Every start ended in that state. No start put a lone hole on a single anion. Other placements may be lower.", "A learned potential (PET-OMat) gave DFT its first guesses, and found no other low minimum by pushing the atoms around this vacancy. Four further starting structures for DFT, on one of the sites, had a new bond between two of the vacancy's anions, or one anion moved into the empty site. Those gave no clearly lower form. Also relaxed: Cr1, 0.77 eV higher (its largest move is O's 0.27 Å)."]}, "run_times": {"this_property": ["Choice of a supercell: 1 s on 16 vCPUs (AMD EPYC).", "The learned potential PET-OMat, relaxations of a supercell with a vacancy (143 atoms, 2 defect positions): 4.6 min on 16 vCPUs (AMD EPYC).", "r²SCAN+U relaxation in a fixed cell, 19 runs (4 k-points, spin-polarised): from 1.7 min (143 atoms, 7 steps) to 14 min (143 atoms, 15 steps) on 16 vCPUs, summing to 2.1 h.", "r²SCAN+U single point, 3 runs (spin-polarised): from 17 s (72 atoms, 8 k-points) to 6.0 min (143 atoms, 16 k-points) on 16 vCPUs (Intel Xeon), summing to 6.9 min.", "Together these used 37 vCPU-hours.", "Its runs, timed or not, include those on the perfect crystal, but not any shared ones behind its element's energy."]}}